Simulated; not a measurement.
{"formula": "Ba6Bi3Sb", "space_group": "P2_1/c", "property": "band gap", "method": {"name": "HSE06, without phonons or spin–orbit coupling, but for the values that name the coupling", "program": "dft", "known_error": "In our tests on 56 compounds of Tl, Pb or Bi, HSE06 without spin–orbit coupling missed the measured gap by 0.5 eV on average, and was usually too wide."}, "notes": ["The change that spin–orbit coupling makes to the gap is from HSE06 made self-consistent with it.", "In our tests on 16 gaps under 4 eV, HSE06 with the coupling was 0.2 eV narrower than measured on average, and it can be 1 eV narrower in an ionic crystal.", "The remaining notes are on the crystal's structure and ground state.", "The ground state's two gaps alone don't show whether spin–orbit coupling has inverted the bands."], "caution": "Some of these results are doubtful; see the notes after them.", "structure": {"cell": {"a": 8.68, "b": 9.332, "c": 14.899, "beta": 125.49}, "sites": [["Ba", "4e", 0.1108, 0.1832, 0.4275], ["Ba", "4e", 0.2457, 0.6869, 0.4255], ["Ba", "4e", 0.4102, 0.0845, 0.2517], ["Bi", "2a", 0, 0, 0], ["Bi", "4e", 0.2209, 0.0826, 0.7493], ["Sb", "2d", 0.5, 0, 0.5]], "relaxed_in": "r²SCAN+rVV10", "starting_structure": "a calculated one from the Alexandria database"}, "values": {"band_gap_eV": 1.04, "gap_type": "direct", "valence_top_at": "Γ", "conduction_bottom_at": "Γ", "least_direct_gap_eV": 1.04, "band_gap_with_spin_orbit_eV": 0.7, "least_direct_gap_with_spin_orbit_eV": 0.7}, "ground_state": {"method": "r²SCAN+rVV10", "program": "dft", "energy_above_hull_meV_per_atom": 89, "band_gap_eV": 0.87, "band_gap_with_spin_orbit_eV": 0.61, "magnetic_order": "none"}, "notes_on_the_results": {"notes": ["In so narrow a gap the coupling may have inverted the bands, which this calculation doesn't check."]}, "run_times": {"this_property": ["HSE06 single point with band energies, 2 runs (20 atoms): 40 s (8 k-points, bands at 4 k-points) and 42 s (12 k-points, bands at 6 k-points) on 32 vCPUs (AMD EPYC).", "HSE06+SOC single point (20 atoms, 12 k-points): 1.9 min on 32 vCPUs (AMD EPYC).", "Together these used 1.8 vCPU-hours."]}}